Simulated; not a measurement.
{"formula": "Cs2CaPuBr6", "space_group": "Fm-3m", "property": "magnetic ground state among collinear orders", "method": {"name": "r²SCAN+rVV10", "program": "dft", "known_error": "On compounds of Ce, Yb and the actinides in our tests, it told rightly whether a magnet has a net moment or is an antiferromagnet in 29 of 41, and gave moments to 30 of 43 that have no magnetic order."}, "notes": ["The moments are spins alone, and a site's is that within a sphere whose radius is about 0.4 of its atom's shortest bond.", "A partly filled 5f shell has several states in r²SCAN, and a calculation can end in one that is up to 0.1 eV per atom above the lowest, with another gap and another ranking of the magnetic orders. In our tests, r²SCAN put plutonium's dihalides, Pu₂Cl₅ and Pu₂Br₅ 50 to 150 meV per atom below mixtures of the metal and the trihalide. That is doubtful, since a study of the phase diagram of Pu and PuCl₃ found no lower chloride (Los Alamos report LADC-5728).", "The moments on plutonium are the spins alone, without the orbital moment, which opposes the spin and is usually as large or larger. The real moments on plutonium, and their order, may be quite different, or they may vanish. With five 5f electrons plutonium's real moment is about 1 μB at most, and with six it is zero, so a larger spin here doesn't mean a larger real moment.", "r²SCAN puts the filled 5f levels of plutonium too high and the empty ones too low, so the real gap may be much wider than r²SCAN's, as it was by 1.5 to 2 eV in our tests of three dioxides. Spin–orbit coupling, which is left out, splits the 5f bands of plutonium, and may change the band gap markedly."], "caution": "Some of these results are doubtful; see the notes after them.", "structure": {"cell": {"a": 11.526}, "sites": [["Cs", "8c", 0.25, 0.25, 0.25], ["Ca", "4a", 0, 0, 0], ["Pu", "4b", 0.5, 0.5, 0.5], ["Br", "24e", 0.2451, 0, 0]], "relaxed_in": "r²SCAN+rVV10", "starting_structure": "a calculated one from the Alexandria database"}, "values": {"magnetic_order": "ferromagnetic", "kind_of_order_is_decided_in_this_method": false, "net_moment_μB_per_formula_unit": 6.0, "magnetisation_T": 0.18, "site_moments_μB": {"Pu": 5.48}, "list_of_orders": [{"order": "spins opposed in 2/3 of the Pu–Pu pairs at 8.14 Å", "energy_meV_per_magnetic_atom": -277}, {"order": "spins opposed in half of the Pu–Pu pairs at 8.14 Å", "energy_meV_per_magnetic_atom": -137}, {"order": "parallel spins", "energy_meV_per_magnetic_atom": 0}]}, "ground_state": {"method": "r²SCAN+rVV10", "program": "dft", "energy_above_hull_meV_per_atom": 29}, "notes_on_the_results": {"notes": ["By their coarse meshes of k-points, the list's energies can be several meV off.", "The magnetic order is undecided, since the states that were compared may fill their orbitals differently. The values are for the one that ends lowest.", "This is the lowest state found from seven collinear starts. The list's distances and energies, per Pu, are from rougher runs with fewer k-points, on the structure relaxed from parallel spins. With the two compared states relaxed and with the full k-points, the best other state lies 7.9 meV per Pu higher. In the list, the states at −137 and 0 are metals.", "The rougher runs and the final ones disagree by far more than their k-points explain, so they probably reached different fillings of the orbitals. So the differences from parallel spins in the list aren't couplings of the spins, and the order is in doubt.", "Its bands and formation energy have no values with spin–orbit coupling, since the further runs for that didn't find the crystal's gap again, even without the coupling.", "The sizes of their spin moments in μB with the coupling, and in brackets without it, are: Pu 5.30 (5.49), net 5.86 (6.00) per formula unit."]}}